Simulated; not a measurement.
{"formula": "Ta6NiAu", "space_group": "Pm-3", "property": "electric field gradients and quadrupole couplings", "method": {"name": "r²SCAN", "program": "dft", "known_error": "In our tests on 74 crystals, 83 quadrupole couplings of various elements lay typically 10% from the measured ones, and within 25% four times in five, though small ones can be far off."}, "notes": ["The gradients are for atoms at rest. Vzz is the tensor's principal value of largest size. A coupling is the size of eQVzz/h, for the isotope's tabulated quadrupole moment Q (Stone, IAEA, INDC(NDS)-0833, 2021).", "Spin–orbit coupling is left out, which can move the gradients at and beside Ta and Au. In our tests it moved some heavy elements' by next to nothing, and Bi's in Bi₂Se₃ by over half."], "structure": {"cell": {"a": 5.143}, "sites": [["Ta", "6f", 0.2471, 0, 0.5], ["Ni", "1a", 0, 0, 0], ["Au", "1b", 0.5, 0.5, 0.5]], "relaxed_in": "r²SCAN", "starting_structure": "a guess, made by putting other elements into a known structure and scaling its cell"}, "values": {"sites": {"Ta": {"Vzz_1e21_V_per_m2": 14.1, "asymmetry": 0.19, "Vzz_axis": "along ⟨100⟩ (towards a neighbouring Ta)", "isotope": "181Ta", "quadrupole_coupling_size_MHz": 1079, "highest_NQR_line_MHz": 230}, "Ni": {"Vzz_1e21_V_per_m2": 0.0}, "Au": {"Vzz_1e21_V_per_m2": 0.0}}}, "ground_state": {"method": "r²SCAN", "program": "dft", "energy_above_hull_meV_per_atom": 104, "magnetic_order": "none"}, "notes_on_the_results": {"notes": ["By Löwdin's projections, Ta's d orbitals hold 4.17 electrons, and dxy + dx²−y² − (dxz + dyz)/2 − dz² is −0.31, with z along the axis of Vzz. These counts move charge from anions to cations, so they compare only between sites with like neighbours, and to about 0.03 electron. A positive imbalance makes Vzz more positive, but uneven p orbitals, which aren't counted, often outweigh it."]}, "run_times": {"this_property": ["r²SCAN single point with electric field gradients (8 atoms, 2,662 k-points): 11 s on 16 vCPUs (AMD EPYC).", "r²SCAN single point with electric field gradients (8 atoms, 1,372 k-points): 20 s on 4 vCPUs (AMD EPYC).", "r²SCAN single point (8 atoms, 686 k-points): 16 s on 4 vCPUs (AMD EPYC).", "Together these used 5.3 vCPU-minutes."]}}